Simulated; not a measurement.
{"material": "TiRuSi", "space_group": "Ima2 (46)", "method": "Plane-wave PAW DFT in our DFT code, on a perfect, fully ordered crystal, which may really be disordered, or stable only at another pressure or temperature. The main method, r²SCAN, relaxed it at 0 K within its space group, and searched its primitive cell for a lower electronic or magnetic state. Its Fermi surface is in r²SCAN, PBEsol, LAK (the meta-GGA of Lebeda, Aschebrock and Kümmel), HSE06 and r²SCAN with spin–orbit coupling, all from that structure and any moments, with no further search. Spin–orbit coupling is left out unless it's named. The interpolated bands were cut into sheets at a row of energies, for a thermal mean at 295 K, and Chambers's formula was summed over the electrons' semiclassical orbits on them, without magnetic breakdown. Except in any section on phonons, the scattering isn't calculated. Every state is assumed to have either the same mean free path λ or the same relaxation time, whose size then cancels from the weak-field Hall coefficient. In r²SCAN with spin–orbit coupling the sheets are the program's coarser ones, since the run with the usual ones failed. The Hall tensors for assumed scattering in r²SCAN with spin–orbit coupling, at 295 K, and any bands' parts of them, come instead from further runs, in which our own code summed the weak-field limit of Chambers's formula over the sheets' triangles, with no orbits. Those sheets were cut at the usual accuracy, though in r²SCAN with spin–orbit coupling without the program's optional refinement.", "definitions": "The Hall tensor R is that of E = (R B) × J, and is negative for electrons. Its mean is a third of its trace. The Hall density is 1/|eR|, from that mean, and counts the carriers only for a single round pocket. ρλ is the resistivity times an equal path, and its mean is that of the mean conductivity. The Hall mobility is the size of the mean R over the mean resistivity, so in an anisotropic metal it mixes directions. It's left out where the anisotropy is extreme, or puts it above the mobility for every choice of axes. The ballistic conductance is per area of the named plane. x lies along a, y in the plane of a and b, and z at right angles to both.", "tests": "Our tests, as shares of a Hall tensor's largest component (or of 0.5e-10 m³/C, if that is more), for assumed scattering: in the main method, finer meshes and sheets moved about 4,000 metals' tensors at 0 K by a median 0.3%, about one in 100 by over 10%, and the worst by 56%. Our own sum over the triangles stands in for the orbits where the usual sheets failed, where ρλ differs over tenfold between directions, or where the tensors at 0 and 295 K lie very far apart. In PBEsol, VASP with BoltzTraP2 repeated 131 cells of up to 8 atoms within a median 2.5% for equal paths and 5% for equal times, though a tenth were over about 20% off, and the worst 73%. The finer settings moved the mean transverse magnetoresistance at 100 T nm by a median 0.3% of itself and up to 20%, where it's over 0.001%. HSE06's k-mesh is twice as coarse as the others', and neither it nor the phonons' meshes were tested.", "lab_check": "Our Hall coefficients missed their lab check, which was fixed beforehand for equal paths. In 15 nonmagnetic compounds at room temperature, two of them silicides and none an aluminide, the main method's differed from the measured ones by a median 59%, with one sign wrong, and 5 of 14 elements' signs were wrong too. For equal times the compounds' differed by 57%, with no sign wrong. With the phonons' own scattering they differed by 39%, with no sign wrong, in the 14 that gave a value. Most of the measurements are of films or were read off figures, and three doubtful ones were left out. Other studies of three of our worst misses, which we looked for only afterwards, differ from those used by up to tenfold and lie nearer to ours, so these figures may overstate our errors up to twofold.", "series": ["Crystals in Ima2 with 2+4 Ru, 2+4 Si and 2+2+2 X in the primitive cell: Hall coefficients"], "doubts": ["Some of these results are doubtful; see the notes after them."], "with_the_phonons'_scattering": "Its phonons weren't calculated, so its stability is unchecked too.", "Hall_coefficient_at_295_K_for_assumed_scattering_1e-10_m3_C": {"r²SCAN": {"equal_mean_free_paths": {"field along a": 0.354, "field along b": 6.07, "field along c": -11.6, "mean": -1.74}, "equal_relaxation_times": {"field along a": -4.16, "field along b": 8.29, "field along c": -4.76, "mean": -0.208}}, "PBEsol": {"equal_mean_free_paths": {"field along a": 1.87, "field along b": 5.3, "field along c": -10.7, "mean": -1.17}, "equal_relaxation_times": {"field along a": -2.25, "field along b": 7.17, "field along c": -4.62, "mean": 0.102}}, "LAK": {"equal_mean_free_paths": {"field along a": -0.954, "field along b": 6.04, "field along c": -13.0, "mean": -2.63}, "equal_relaxation_times": {"field along a": -4.88, "field along b": 8.58, "field along c": -4.92, "mean": -0.406}}, "HSE06": {"equal_mean_free_paths": {"field along a": -7.87, "field along b": 9.68, "field along c": -17.1, "mean": -5.09}, "equal_relaxation_times": {"field along a": -14.2, "field along b": 11.8, "field along c": -7.92, "mean": -3.43}}, "r²SCAN with spin–orbit coupling": {"equal_mean_free_paths": {"field along a": 0.41, "field along b": 6.01, "field along c": -11.8, "mean": -1.79}, "equal_relaxation_times": {"field along a": -4.11, "field along b": 8.17, "field along c": -4.99, "mean": -0.311}}}, "its_mean_for_equal_paths": {"sign": "All 5 methods with a value have it negative, though they share that assumption.", "range_across_methods_1e-10_m3_C": 3.92, "as_percent_of_their_mean_size": 160.0, "equal_times_give_the_opposite_sign_in": ["PBEsol"]}, "from_that_mean": {"r²SCAN": {"sign": "as of electrons", "Hall_density_1e22_per_cm3": 3.6, "Hall_density_per_atom": 0.507, "Hall_mobility_for_each_nm_of_path_cm2_V_s": 0.499}, "LAK": {"sign": "as of electrons", "Hall_density_1e22_per_cm3": 2.37, "Hall_density_per_atom": 0.334, "Hall_mobility_for_each_nm_of_path_cm2_V_s": 0.738}, "HSE06": {"sign": "as of electrons", "Hall_density_1e22_per_cm3": 1.23, "Hall_density_per_atom": 0.173, "Hall_mobility_for_each_nm_of_path_cm2_V_s": 1.23}, "r²SCAN with spin–orbit coupling": {"sign": "as of electrons", "Hall_density_1e22_per_cm3": 3.48, "Hall_density_per_atom": 0.491, "Hall_mobility_for_each_nm_of_path_cm2_V_s": 0.514}}, "by_band_in_r²SCAN_for_equal_paths": {"about": "The bands near the Fermi level, upwards in energy, but for those with next to no part. Two that a screw axis sticks together on a face of the zone count as one.", "bands": [{"percent_of_the_conductivity": 1.3, "part_of_the_mean_Hall_coefficient_1e-10_m3_C": 1.45}, {"percent_of_the_conductivity": 46.2, "part_of_the_mean_Hall_coefficient_1e-10_m3_C": 6.74}, {"percent_of_the_conductivity": 47.3, "part_of_the_mean_Hall_coefficient_1e-10_m3_C": -4.91}, {"percent_of_the_conductivity": 5.1, "part_of_the_mean_Hall_coefficient_1e-10_m3_C": -5.0}, {"percent_of_the_conductivity": 0.0, "part_of_the_mean_Hall_coefficient_1e-10_m3_C": -0.015}]}, "magnetoresistance": {"about": "The rise of the resistivity in a field, in % and to no finer than 0.001, for equal paths. It depends only on the field times the path. A mean is over fields and currents along x, y and z. These values have no lab check.", "transverse_mean": {"r²SCAN": {"100 T nm": 1.7, "1000 T nm": 40.0}, "PBEsol": {"100 T nm": 1.7, "1000 T nm": 42.0}, "LAK": {"100 T nm": 1.7, "1000 T nm": 42.0}, "HSE06": {"100 T nm": 1.7, "1000 T nm": 42.0}, "r²SCAN with spin–orbit coupling": {"100 T nm": 1.6, "1000 T nm": 40.0}}, "longitudinal_mean": {"r²SCAN": {"100 T nm": 0.63, "1000 T nm": 13.0}, "PBEsol": {"100 T nm": 0.67, "1000 T nm": 14.0}, "LAK": {"100 T nm": 0.61, "1000 T nm": 13.0}, "HSE06": {"100 T nm": 0.5, "1000 T nm": 9.2}, "r²SCAN with spin–orbit coupling": {"100 T nm": 0.59, "1000 T nm": 13.0}}, "in_r²SCAN_at_100_T_nm": {"field along x": {"current along x": 0.17, "current along y": 0.98, "current along z": 0.6}, "field along y": {"current along x": 2.3, "current along y": 1.1, "current along z": 1.2}, "field along z": {"current along x": 2.1, "current along y": 3.0, "current along z": 0.65}}}, "Fermi_surface": {"r²SCAN": {"rho_lambda_1e-16_ohm_m2": {"along a": 18.8, "along b": 68.0, "along c": 54.6, "mean": 34.8}, "mean_speed_1e5_m_s": 2.86, "ballistic_conductance_1e15_S_m2": {"(001)": 0.148, "(100)": 0.31, "(010)": 0.12, "(110)": 0.283, "(101)": 0.242, "(011)": 0.153, "(111)": 0.236}}, "PBEsol": {"rho_lambda_1e-16_ohm_m2": {"along a": 18.1, "along b": 63.6, "along c": 54.4, "mean": 33.6}, "mean_speed_1e5_m_s": 2.68, "ballistic_conductance_1e15_S_m2": {"(001)": 0.152, "(100)": 0.323, "(010)": 0.129, "(110)": 0.294, "(101)": 0.25, "(011)": 0.157, "(111)": 0.244}}, "LAK": {"rho_lambda_1e-16_ohm_m2": {"along a": 19.5, "along b": 69.3, "along c": 54.3, "mean": 35.7}, "mean_speed_1e5_m_s": 2.9, "ballistic_conductance_1e15_S_m2": {"(001)": 0.147, "(100)": 0.299, "(010)": 0.117, "(110)": 0.274, "(101)": 0.236, "(011)": 0.151, "(111)": 0.23}}, "HSE06": {"rho_lambda_1e-16_ohm_m2": {"along a": 23.5, "along b": 80.5, "along c": 57.9, "mean": 41.5}, "mean_speed_1e5_m_s": 3.48, "ballistic_conductance_1e15_S_m2": {"(001)": 0.134, "(100)": 0.25, "(010)": 0.0986, "(110)": 0.231, "(101)": 0.203, "(011)": 0.135, "(111)": 0.198}}, "r²SCAN with spin–orbit coupling": {"rho_lambda_1e-16_ohm_m2": {"along a": 18.9, "along b": 68.0, "along c": 54.4, "mean": 34.9}, "mean_speed_1e5_m_s": 2.82, "ballistic_conductance_1e15_S_m2": {"(001)": 0.148, "(100)": 0.309, "(010)": 0.12, "(110)": 0.282, "(101)": 0.242, "(011)": 0.153, "(111)": 0.235}}}, "at_0_K": {"Hall_coefficient_1e-10_m3_C": {"r²SCAN": {"equal_mean_free_paths": {"field along a": 0.775, "field along b": 5.16, "field along c": -12.6, "mean": -2.21}, "equal_relaxation_times": {"field along a": -4.58, "field along b": 8.2, "field along c": -5.44, "mean": -0.608}}, "HSE06": {"equal_mean_free_paths": {"field along a": -10.0, "field along b": 9.07, "field along c": -21.2, "mean": -7.39}, "equal_relaxation_times": {"field along a": -15.3, "field along b": 12.6, "field along c": -9.5, "mean": -4.07}}}, "largest_change_of_a_component_with_finer_meshes_and_sheets_in_r²SCAN": {"equal_mean_free_paths": {"1e-10_m3_C": 0.034, "percent_of_the_largest_component": 0.3}, "equal_relaxation_times": {"1e-10_m3_C": 0.024, "percent_of_the_largest_component": 0.3}}}, "copper_calculated_likewise": {"Hall_coefficient_at_295_K_1e-10_m3_C": {"with_the_phonons'_scattering": {"r²SCAN": -0.399, "PBEsol": -0.389, "RPBE": -0.477}, "equal_mean_free_paths": {"r²SCAN": -0.357, "PBEsol": -0.358, "LAK": -0.35, "HSE06": -0.375}, "equal_relaxation_times": {"r²SCAN": -0.452, "PBEsol": -0.453, "LAK": -0.444, "HSE06": -0.472}}, "transverse_magnetoresistance_at_100_T_nm_percent": {"r²SCAN": 0.027, "PBEsol": 0.027, "LAK": 0.027, "HSE06": 0.028}}, "structure_in_r²SCAN": {"conventional_cell": {"lengths_A": [7.0534, 11.1426, 6.4585], "angles_deg": [90.0, 90.0, 90.0]}, "primitive_vectors_A": [[-3.5267, 5.5713, 3.2293], [3.5267, -5.5713, 3.2293], [3.5267, 5.5713, -3.2293]], "fractional_sites": [["Ti", 0.0039, 0.25, 0.2539], ["Ti", 0.9962, 0.75, 0.7461], ["Ti", 0.5764, 0.6027, 0.4737], ["Ti", 0.1289, 0.1027, 0.5263], ["Ti", 0.5752, 0.1297, 0.9455], ["Ti", 0.1842, 0.6297, 0.0545], ["Ru", 0.3294, 0.3294, 0.0], ["Ru", 0.3294, 0.8294, 0.5], ["Ru", 0.8333, 0.2419, 0.6612], ["Ru", 0.5807, 0.1721, 0.3388], ["Ru", 0.5807, 0.7419, 0.9086], ["Ru", 0.8333, 0.6721, 0.0914], ["Si", 0.6213, 0.8403, 0.281], ["Si", 0.5593, 0.3403, 0.719], ["Si", 0.2461, 0.5858, 0.6747], ["Si", 0.9111, 0.5715, 0.3253], ["Si", 0.9111, 0.0858, 0.8396], ["Si", 0.2461, 0.0715, 0.1604]]}, "notes_on_the_results": {"doubts": ["In HSE06 the program warned of a possible lower state, with a gap or unpaired spins, though true metals can get that warning too. None was searched for.", "For a field along at least one axis, the Hall coefficient's sign depends on the scattering.", "In r²SCAN its bands' parts of the mean Hall coefficient for equal paths nearly cancel, so unequal scattering could change even its sign.", "In r²SCAN its ρλ differs 3.6-fold between directions, so a polycrystal's Hall coefficient can lie far from this mean."]}, "run_times": ["relaxation of the crystal in our DFT code, with no result as it ran out of memory: 220 s on 32 vCPUs (AMD EPYC).", "r²SCAN relaxation of the crystal, with a search for lower electronic states, in our DFT code (18 atoms): 198 s on one H100.", "r²SCAN Fermi sheets at 295 K, with their orbits in a magnetic field, in our DFT code (18 atoms): 394 s on 16 vCPUs (Intel Xeon).", "r²SCAN Fermi sheets at 0 K, with their orbits in a magnetic field, in our DFT code, 2 runs (18 atoms): 187 to 296 s each on 16 vCPUs (Intel Xeon).", "PBEsol Fermi sheets at 295 K, with their orbits in a magnetic field, in our DFT code (18 atoms): 611 s on 16 vCPUs (Intel Xeon).", "LAK Fermi sheets at 295 K, with their orbits in a magnetic field, in our DFT code (18 atoms): 512 s on 16 vCPUs (Intel Xeon).", "HSE06 Fermi sheets at 295 K, with their orbits in a magnetic field, in our DFT code (18 atoms): 1,508 s on 16 vCPUs (Intel Xeon).", "HSE06 Fermi sheets at 0 K, with their orbits in a magnetic field, in our DFT code (18 atoms): 804 s on 16 vCPUs (Intel Xeon).", "r²SCAN with spin–orbit coupling Fermi sheets at 295 K, with their orbits in a magnetic field, in our DFT code, in which at least one calculation stopped for want of memory: 984 s on 16 vCPUs (Intel Xeon).", "r²SCAN with spin–orbit coupling Fermi sheets at 295 K, with their orbits in a magnetic field, in our DFT code (18 atoms): 373 s on 16 vCPUs (Intel Xeon).", "r²SCAN with spin–orbit coupling Fermi sheets at 295 K, for the sum over their triangles, in our DFT code (18 atoms): 830 s on 16 vCPUs (Intel Xeon)."]}